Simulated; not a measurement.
{"formula": "W2OF8", "space_group": "P1", "property": "electronic permittivity and Born charges", "method": {"name": "HSE06 perturbation theory, with the ions held, on the structure from r²SCAN+U+rVV10 (U = 3 eV on W), in its magnetic order", "program": "dft", "known_error": "In our tests of HSE06 on 15 magnetic insulators, beside four in which it gave no value or didn't finish, the electronic permittivity was typically 6% from the measured one, and no crystal's mean error was much over 10%, except in two compounds of Eu, whose values were 20 and 51% too high, but no tested crystal was made of layers or chains or had a moment on a 4d or 5d metal."}, "notes": ["The indices and the reflectance, at normal incidence, hold well below the gap and above the vibrations, and the polarisability is by Clausius and Mossotti's relation. A single permittivity is a mean over directions, and the single index and the reflectance follow from the mean electronic permittivity. The principal indices are listed lowest first, and the birefringence is their spread.", "Tensors have x along a and y in the plane of a and b, and a Born tensor is that of the atom at its site's listed position, with a row for each direction of the field. An element's sites are numbered in the structure's order.", "The structure's stability wasn't tested in HSE06.", "The values leave out spin–orbit coupling.", "The remaining notes are on the crystal's structure and ground state.", "The magnetic orders were compared without spin–orbit coupling, which is strong on W, and can change which is lowest.", "r²SCAN+U+rVV10 can choose the wrong magnetic order, or give one to a crystal that really has none.", "A U can give moments to a compound with one d electron that really has none, as it does the metal SrVO₃, and VO₂, whose ions really pair.", "With a U, an order of the d orbitals can distort a crystal far more than it really does."], "caution": "The crystal's structure or ground state is in some doubt; see the notes after the results.", "values": {"electronic_permittivity": 3.03, "refractive_index": 1.74, "principal_refractive_indices": [1.549, 1.56, 2.061], "birefringence": 0.512, "reflectance_below_the_gap": 0.073, "electronic_polarisability_Å3_per_formula_unit": 14.0, "electronic_permittivity_tensor": [[2.71, 0.19, 0.63], [0.19, 2.53, 0.43], [0.63, 0.43, 3.84]], "born_charges_e": [{"site": "W1", "mean": 4.72, "tensor": [[4.67, -0.27, -0.1], [-0.39, 4.26, -0.3], [-0.08, -0.17, 5.24]]}, {"site": "W2", "mean": 4.71, "tensor": [[4.63, -0.36, -0.13], [-0.39, 4.33, -0.27], [0, -0.21, 5.18]]}, {"site": "O", "mean": -1.05, "tensor": [[-0.88, -0.26, -0.34], [-0.09, -0.8, -0.27], [-0.55, -0.58, -1.46]]}, {"site": "F1", "mean": -1.43, "tensor": [[-0.62, -0.03, -0.57], [-0.15, -0.77, -0.05], [-0.1, 0.64, -2.88]]}, {"site": "F2", "mean": -0.86, "tensor": [[-0.81, -0.67, 0.55], [-0.47, -1.58, 0.72], [0.03, -0.08, -0.19]]}, {"site": "F3", "mean": -0.93, "tensor": [[-1.11, 0.42, 0.26], [0.66, -0.83, -0.24], [0.72, -0.34, -0.84]]}, {"site": "F4", "mean": -0.95, "tensor": [[-1.6, 0.71, 0.08], [0.44, -0.71, 0.01], [-0.21, 0.24, -0.55]]}, {"site": "F5", "mean": -0.99, "tensor": [[-1.59, 0.69, 0.04], [0.45, -0.75, -0.03], [-0.26, 0.18, -0.62]]}, {"site": "F6", "mean": -0.95, "tensor": [[-1.17, 0.44, 0.24], [0.63, -0.86, -0.25], [0.57, -0.35, -0.83]]}, {"site": "F7", "mean": -0.86, "tensor": [[-0.9, -0.64, 0.55], [-0.54, -1.51, 0.72], [-0.04, -0.03, -0.18]]}, {"site": "F8", "mean": -1.42, "tensor": [[-0.62, -0.02, -0.57], [-0.15, -0.77, -0.03], [-0.07, 0.69, -2.88]]}]}, "structure": {"cell": {"a": 4.843, "b": 4.854, "c": 6.525, "alpha": 85.09, "beta": 75.59, "gamma": 78.18}, "sites": [["W", "1a", 0, 0, 0], ["W", "1a", 0.113, 0.2393, 0.4952], ["O", "1a", 0.0647, 0.1158, 0.246], ["F", "1a", 0.1458, 0.3239, 0.7977], ["F", "1a", 0.2619, 0.5498, 0.3574], ["F", "1a", 0.3735, 0.8125, 0.9046], ["F", "1a", 0.4723, 0.0183, 0.4853], ["F", "1a", 0.6403, 0.2225, 0.0102], ["F", "1a", 0.7435, 0.4374, 0.5867], ["F", "1a", 0.8294, 0.7021, 0.1372], ["F", "1a", 0.9657, 0.9174, 0.6973]], "relaxed_in": "r²SCAN+U+rVV10 (U = 3 eV on W)", "starting_structure": "a calculated one from the Alexandria database"}, "ground_state": {"method": "r²SCAN+U+rVV10", "program": "dft", "energy_above_hull_meV_per_atom": 36, "magnetic_order": "antiferromagnetic"}, "notes_on_the_results": {"notes": ["The remaining notes are on the crystal's structure and ground state.", "The crystal's relaxation began in space group Cm with 11 atoms in the primitive cell, and didn't keep that symmetry.", "A U works against bonds between atoms of Mo or W, and favours moments in their place. In this crystal, atoms of Mo or W have moments, and their polyhedra share edges or faces. Not all such neighbours really bond. But if these do, their moments, their couplings and the gap may be false, and a form with shorter bonds may be more stable. An oxide may also seem much more stable than it is: of 36 with such moments, the U lowered the energy above the hull in 28, and by over 100 meV per atom in 11.", "The gap in r²SCAN+U+rVV10 may be too narrow, but a U on Mo or W can also open a gap in a crystal that is really a metal."]}, "run_times": {"this_property": ["HSE06 single point (22 atoms, 18 k-points, spin-polarised): 6.8 min on 16 vCPUs (AMD EPYC).", "HSE06 DFPT permittivity and Born charges with their ground state (22 atoms, 18 k-points, further k-points of its own for the field's response, spin-polarised): 5.2 min on 32 vCPUs (AMD EPYC).", "Together these used 4.6 vCPU-hours."]}}